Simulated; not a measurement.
{"formula": "Ba2YCu2CoO7", "space_group": "Pmmm", "property": "a calculation that gave no result", "of": {"calculation": "the spins' linear response", "settings": {"transition": "Néel", "functional": "r2SCAN"}}, "method": {"name": "the spins' linear response, for the crystal as relaxed in r²SCAN+U (U = 3 eV on Cu and 2.3 eV on Co)", "program": "dft"}, "notes": ["The remaining notes are on the crystal's structure and ground state.", "In our tests on ten oxides and oxychlorides of divalent Cu, the gap in r²SCAN with a U missed measured ones by 0.4 eV on average, and was from 1.0 too narrow to 0.4 too wide.", "r²SCAN+U can choose the wrong magnetic order, or give one to a crystal that really has none.", "Where Cu is beyond divalent, the gap and the moments can be false: r²SCAN with a U gave both to LaCuO₃, whose films are paramagnetic metals (Wang et al., arXiv:2504.07369, 2025)."], "structure": {"cell": {"a": 3.852, "b": 3.868, "c": 11.702}, "sites": [["Ba", "2q", 0, 0, 0.3117], ["Y", "1a", 0, 0, 0], ["Cu", "2t", 0.5, 0.5, 0.1388], ["Co", "1h", 0.5, 0.5, 0.5], ["O", "1d", 0.5, 0, 0.5], ["O", "2r", 0, 0.5, 0.1223], ["O", "2s", 0.5, 0, 0.1216], ["O", "2t", 0.5, 0.5, 0.3466]], "relaxed_in": "r²SCAN+U (U = 3 eV on Cu and 2.3 eV on Co)", "starting_structure": "a calculated one from the Materials Project"}, "ground_state": {"method": "r²SCAN+U", "program": "dft", "energy_above_hull_meV_per_atom": 24, "magnetic_order": "antiferromagnetic"}, "notes_on_the_results": {"notes": ["The calculation in r²SCAN gave no ordering temperature. The response leaves out the U with which the crystal was relaxed. The response couldn't be completed, as happens where a moment dies on the finer mesh or the state is unstable, so there are no values."]}, "run_times": {"this_calculation": ["r²SCAN single point (26 atoms, 48 k-points, spin-polarised, light settings): 23 s on 16 vCPUs (AMD EPYC).", "r²SCAN single point with exchange couplings, stopped by an error (26 atoms, 75 k-points, spin-polarised): 6.0 min on 16 vCPUs (AMD EPYC).", "Together these used 1.7 vCPU-hours."]}}